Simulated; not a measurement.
{"formula": "CsCaSb", "space_group": "P4/nmm", "property": "band gap under pressure", "method": {"name": "r²SCAN+rVV10, from cells of slightly less and more volume with the shape and atoms relaxed, at 0 K", "program": "dft", "known_error": "In our tests of r²SCAN on nine mostly stiff crystals without moments, the gap's dE/d ln V was on average 1.0 eV from the measured one and its dE/dP 7 meV per GPa, though a soft crystal's error per GPa can be many times that."}, "notes": ["The slopes leave out spin–orbit coupling, which can change them.", "The remaining notes are on the crystal's structure and ground state.", "The gap in r²SCAN+rVV10 is typically 20 to 30% too narrow, by our tests."], "caution": "Some of these results are doubtful; see the notes after them.", "values": {"gap_slope_with_pressure_meV_per_GPa": -13.2, "gap_slope_with_log_volume_eV": 0.26, "least_direct_gap_slope_with_log_volume_eV": -0.04, "hydrostatic_bulk_modulus_GPa": 19.8}, "structure": {"origin_choice": 2, "cell": {"a": 5.408, "c": 8.736}, "sites": [["Cs", "2c", 0.25, 0.25, 0.3666], ["Ca", "2a", 0.75, 0.25, 0], ["Sb", "2c", 0.25, 0.25, 0.8128]], "relaxed_in": "r²SCAN+rVV10", "starting_structure": "a calculated one, made by putting other elements into a structure from the Materials Project or the Crystallography Open Database and relaxing it with the learned potential PET-OMat"}, "ground_state": {"method": "r²SCAN+rVV10", "program": "dft", "energy_above_hull_meV_per_atom": 0, "band_gap_eV": 2.03, "band_gap_with_spin_orbit_eV": 1.95, "magnetic_order": "none"}, "notes_on_the_results": {"notes": ["With 2% less and more volume (steps of 0.02 in ln V), and the shape and atoms relaxed, the pressure changes by +0.41 and −0.38 GPa, which is a bulk modulus of 19.8 GPa. Each 1% of volume changes a by 0.32% and c by 0.36%.", "The r²SCAN+rVV10 gap changes by −6 meV when squeezed and by +5 meV when stretched, so dE/d ln V is 0.26 eV and dE/dP is −13.2 meV per GPa.", "The least direct gap changes by +1 meV when squeezed and by −1 meV when stretched, so its dE/d ln V is −0.04 eV and its dE/dP is 2.1 meV per GPa.", "A slope of under 1 eV in the volume is within the method's error, so even its sign is unsure."]}, "run_times": {"this_property": ["r²SCAN+rVV10 relaxation in a fixed cell, 5 runs (6 atoms, 150 k-points): from 13 s (1 step) to 35 s (4 steps) on 4 vCPUs (Intel Xeon), summing to 1.7 min.", "r²SCAN+rVV10 single point with band energies, 3 runs (6 atoms, 36 k-points, bands at 24 k-points): 11 to 13 s each on 4 vCPUs (Intel Xeon), summing to 35 s.", "Together these used 9.3 vCPU-minutes."]}}